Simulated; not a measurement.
{"formula": "Ba3Sb2S7", "space_group": "C2/c", "property": "Bader charges", "method": {"name": "r²SCAN+rVV10, with Bader's analysis of the density", "program": "our DFT code", "known_error": "In our tests on over 100 crystals, our DFT code's and VASP's mean charges of an element differed by 0.01 e in the median, and by about 0.3 e at most, in perchlorates, where our DFT code's match a calculation with all the electrons."}, "notes": ["Sites are numbered by element in the order of the structure's list, and are given only where an element's atoms differ by 0.05 e or more.", "A Bader charge is not an oxidation state: in a salt it's usually smaller, and in an alloy it also counts how the atoms share the space.", "Our own script averages the atoms' charges, and gives any maximum of the density on a bond between two like atoms of a non-metal or metalloid to those atoms.", "The values leave out spin–orbit coupling.", "The remaining notes are on the crystal's structure and ground state.", "The gap in r²SCAN+rVV10 is typically 20 to 30% too narrow, by our tests."], "values": {"mean_charges_e": {"Ba": 1.5, "Sb": 1.14, "S": -0.97}, "charges_of_unlike_sites_e": {"S1": -1.07, "S2": -0.68, "S3": -1.16, "S4": -1.17, "S5": -0.53, "S6": -1.09, "S7": -1.09}, "mean_basin_volumes_Å3": {"Ba": 26.2, "Sb": 27.4, "S": 30.2}}, "structure": {"cell": {"a": 18.337, "b": 12.249, "c": 13.159, "beta": 110.14}, "sites": [["Ba", "8f", 0.0982, 0.0038, 0.1727], ["Ba", "8f", 0.1061, 0.4988, 0.1766], ["Ba", "8f", 0.131, 0.2551, 0.4428], ["Sb", "8f", 0.0836, 0.2769, 0.9079], ["Sb", "8f", 0.2304, 0.0283, 0.9897], ["S", "8f", 0.0523, 0.251, 0.6278], ["S", "8f", 0.0542, 0.2539, 0.1804], ["S", "8f", 0.0791, 0.4796, 0.9122], ["S", "8f", 0.0856, 0.0083, 0.9153], ["S", "8f", 0.1418, 0.2517, 0.1137], ["S", "8f", 0.2458, 0.1013, 0.6349], ["S", "8f", 0.2476, 0.1033, 0.362]], "relaxed_in": "r²SCAN+rVV10", "starting_structure": "a calculated one from the Materials Project"}, "ground_state": {"method": "r²SCAN+rVV10", "program": "our DFT code", "energy_above_hull_meV_per_atom": 0, "magnetic_order": "none"}, "run_times": {"this_property": ["Our DFT code, r²SCAN+rVV10 single point with Bader charges (48 atoms, 30 k-points): 62 s on 16 vCPUs (AMD EPYC)."]}}